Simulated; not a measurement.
{"formula": "La3PtSi3", "space_group": "Imm2", "property": "Bader charges", "method": {"name": "r²SCAN, with Bader's analysis of the density", "program": "our DFT code", "known_error": "In our tests on over 100 crystals, our DFT code's and VASP's mean charges of an element differed by 0.01 e in the median, and by about 0.3 e at most, in perchlorates, where our DFT code's match a calculation with all the electrons."}, "notes": ["Sites are numbered by element in the order of the structure's list, and are given only where an element's atoms differ by 0.05 e or more.", "A Bader charge is not an oxidation state: in a salt it's usually smaller, and in an alloy it also counts how the atoms share the space.", "Our own script averages the atoms' charges, and gives any maximum of the density on a bond between two like atoms of a non-metal or metalloid to those atoms.", "Electrons between the atoms, as in an electride, count as an atom's unless the density has a maximum there.", "The values leave out spin–orbit coupling."], "caution": "The crystal's structure or ground state is in some doubt; see the notes after the results.", "values": {"mean_charges_e": {"La": 1.39, "Pt": -1.72, "Si": -0.82}, "charges_of_unlike_sites_e": {"La1": 1.26, "La2": 1.34, "La3": 1.58, "Si1": -1.19, "Si2": -0.78, "Si3": -0.49}, "mean_basin_volumes_Å3": {"La": 24.1, "Pt": 26.7, "Si": 24.2}}, "structure": {"cell": {"a": 4.153, "b": 4.423, "c": 18.684}, "sites": [["La", "2a", 0, 0, 0], ["La", "2a", 0, 0, 0.3671], ["La", "2b", 0, 0.5, 0.6833], ["Pt", "2b", 0, 0.5, 0.2487], ["Si", "2a", 0, 0, 0.5459], ["Si", "2a", 0, 0, 0.8207], ["Si", "2b", 0, 0.5, 0.1213]], "relaxed_in": "r²SCAN", "starting_structure": "a calculated one from the Alexandria database"}, "ground_state": {"method": "r²SCAN", "program": "our DFT code", "energy_above_hull_meV_per_atom": 37, "magnetic_order": "ferromagnetic", "kind_of_order_is_decided_in_this_method": false}, "notes_on_the_results": {"notes": ["The remaining notes are on the crystal's structure and ground state.", "The magnetic order is undecided, since a rougher run with opposed spins, which are slight within the atomic spheres, ended near or below parallel spins and wasn't followed up. DFT often gives a metal weak moments that the real one lacks, so this one's may not be real."]}, "run_times": {"this_property": ["Our DFT code, r²SCAN single point with Bader charges (7 atoms, 512 k-points, spin-polarised): 52 s on 16 vCPUs (AMD EPYC)."]}}